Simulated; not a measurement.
{"material": "amorphous SiO₂/largely crystalline HfO₂ with an oxide layer of 75% Be and 25% In", "family": "dipole layers between amorphous silica and largely crystalline hafnia", "design": {"dopant": "In", "codopant": "Be", "share": 75}, "added_cations_1e14_per_cm2": {"Be": 5.44, "In": 1.81}, "method": "Learned potentials made this structure. NEP89 quenched the two films, and PET-MAD relaxed them, and then, with every mass set to 25 u, melted the middle of the stack at 5000 K, held it at 3200 K for 4.5 ps, cooled it to 1400 K in 9 ps and then to 100 K, and relaxed it. r²SCAN at 500 eV (PAW, Γ point, dipole correction) then relaxed it for up to 12 steps, towards 0.12 eV/Å. Atoms tagged 0 stayed where the potentials put them, and those tagged 2 moved as one body. The undoped stacks' and crystalline oxides' values were calculated beforehand in the DFT code, with the same PAW files. A threshold shift is the vacuum step of a blank, which is the same stack with a layer of HfO₂, less this stack's.", "check_against_measurements": "This method missed its check: for six elements, differences between mean shifts were 0.32 V off, where 0.25 was allowed and predicting no change gives 0.44. That supports a large change's direction, and not its size. The other quantities are unchecked. No measured shift was compared for Be. No measured shift was compared for In.", "limits": "There is no silicon channel, gate metal or fixed charge, and the layer was put at the interface by hand. The potentials have no explicit long-range electrostatics. PET-MAD's energies favour large dipoles more than r²SCAN's do, so it probably exaggerates differences between layers. The slab's free faces can set its gap. The melt's height is fixed by an assumed volume for each oxide, which the added thickness mostly repeats.", "note": "This is one small glass. Its step scatters from glass to glass by 0.6 to 1.2 V, depending on the layer, so only the mean of many is a prediction. A state's shares are as the DFT code divides it among the atoms, and another division would give other shares.", "zero_of_the_shifts": "The blank only adds HfO₂ to HfO₂, which should shift nothing, yet its vacuum step lies 0.26 ± 0.05 V from that of the stack with no layer, for an unknown cause. So the zero of these shifts is unsure by about that much, and those from the blank were mostly more negative than the measured ones.", "threshold_shift_of_all_cells_V": {"mean": 0.143, "standard_error": 0.076, "cells": 128, "mean_from_the_stack_with_no_layer": 0.407}, "r2SCAN": {"vacuum_step_hafnia_less_silica_eV": -2.28, "slab_gap_eV": 2.987, "highest_filled_state_shares": {"Si": 0.03, "O": 0.94, "Hf": 0.0, "Be": 0.02, "In": 0.0}, "lowest_empty_state_shares": {"Si": 0.01, "O": 0.48, "Hf": 0.07, "Be": 0.01, "In": 0.43}, "threshold_shift_V": 0.679, "largest_force_left_eV_per_angstrom": 0.086, "dopants": {"Be": {"effective_coordination_number": 3.22, "oxygen_bond_angstrom": 1.572, "share_of_its_oxygens_on_Si": 0.36, "share_of_its_oxygens_on_Hf": 0.57}, "In": {"effective_coordination_number": 4.81, "oxygen_bond_angstrom": 2.162, "share_of_its_oxygens_on_Si": 0.18, "share_of_its_oxygens_on_Hf": 0.82}}, "Si_O_Si_bridges": 44, "oxygens_on_one_Si": 8, "O_O_bonds": 0}, "structure_from_the_learned_potentials": {"cell_angstrom": [10.5, 10.5, 28.0], "elements": "Si Si Si Si O Si O O O O O O O O Si O Si O O O O Si Si O Si O Si Si O Si O Si O O Si O O Si Si O Si O O O Si O Si O O O O O O O O Si O O O Si O O O O O O Si O O O Si O O O O Hf Hf Hf O O Hf O Hf O Hf O O Hf O O Hf Hf O O Hf Hf O O Hf Hf O O O O Hf O O Hf O Hf O O Hf O O O O O O O Hf O O O O Hf Hf O O O O O Hf Hf O O O O O O O O Hf Hf Be Be O O Be O In O O O O Be O O Be In Be", "tags": "10110101010010101001100110010000001010010001110011011111001011010101111012222222211112211112212111111122111221212121221211121121221112221212222211111111111111111", "positions_angstrom": [[6.41, 0.632, 13.379], [0.029, 0.477, 6.403], [4.494, 1.207, 11.094], [1.523, 0.986, 10.088], [0.359, 4.674, 5.764], [10.159, 3.414, 10.877], [9.82, 3.483, 7.786], [7.65, 0.498, 12.323], [0.684, 6.24, 7.973], [7.39, 8.437, 11.996], [0.181, 1.954, 5.751], [3.672, 9.9, 8.055], [10.258, 7.237, 10.412], [10.15, 7.222, 5.774], [4.56, 3.868, 9.699], [7.643, 7.976, 5.852], [10.344, 5.996, 9.369], [6.54, 6.491, 7.651], [8.519, 3.264, 5.483], [5.091, 10.451, 10.243], [1.377, 7.786, 12.345], [5.299, 6.483, 8.662], [2.772, 0.63, 7.453], [9.663, 6.836, 13.147], [8.286, 9.687, 11.544], [7.267, 3.893, 7.705], [9.726, 9.904, 8.924], [3.316, 4.907, 12.026], [4.418, 3.445, 8.154], [9.18, 8.419, 6.279], [9.658, 9.838, 5.603], [4.358, 3.107, 6.584], [4.987, 6.878, 5.572], [2.139, 1.494, 8.682], [0.874, 3.648, 13.552], [1.559, 10.446, 6.611], [3.434, 8.549, 13.371], [0.732, 6.16, 6.343], [6.57, 6.749, 6.062], [5.206, 7.989, 9.256], [3.713, 6.039, 6.235], [9.44, 8.628, 7.898], [3.912, 6.239, 7.839], [5.13, 2.538, 10.426], [4.264, 9.274, 9.484], [3.53, 6.489, 11.732], [8.556, 4.02, 8.66], [9.779, 0.637, 7.847], [5.058, 1.228, 12.642], [0.418, 4.181, 14.995], [2.232, 6.563, 5.842], [0.466, 2.045, 10.635], [5.46, 5.245, 9.708], [9.795, 9.288, 12.046], [8.696, 3.285, 10.117], [10.32, 7.75, 11.973], [7.074, 5.351, 5.412], [8.817, 5.601, 8.983], [10.132, 3.576, 12.49], [9.993, 3.36, 6.174], [0.409, 4.707, 10.207], [2.851, 1.014, 11.083], [3.708, 4.437, 5.887], [0.675, 10.1, 9.734], [3.584, 1.677, 6.495], [1.962, 4.693, 12.905], [7.146, 3.866, 6.08], [3.215, 4.205, 10.548], [3.139, 8.8, 10.582], [8.484, 10.0, 9.953], [2.914, 7.951, 11.941], [5.812, 2.971, 5.85], [9.184, 3.149, 17.252], [0.666, 6.67, 22.535], [7.67, 6.67, 22.528], [4.169, 0.051, 21.058], [5.918, 2.716, 22.158], [7.669, 0.053, 21.059], [5.918, 4.186, 20.765], [9.421, 6.714, 20.572], [9.418, 2.715, 22.165], [5.989, 0.163, 16.998], [5.788, 1.523, 18.441], [7.695, 5.894, 18.9], [4.477, 9.313, 17.153], [5.92, 6.714, 20.572], [9.419, 4.186, 20.774], [2.799, 1.629, 15.214], [0.602, 8.174, 15.387], [4.151, 5.41, 18.851], [9.265, 7.202, 15.042], [7.669, 5.301, 21.055], [7.665, 3.863, 22.585], [2.298, 3.102, 16.79], [0.669, 5.303, 21.061], [9.526, 6.791, 18.412], [4.062, 2.759, 18.577], [7.671, 0.77, 18.929], [0.349, 4.159, 17.012], [2.273, 1.683, 18.455], [4.184, 3.113, 15.169], [8.26, 8.906, 14.595], [2.415, 1.466, 20.575], [2.418, 9.439, 20.774], [9.501, 1.594, 18.42], [0.657, 0.228, 18.931], [4.641, 7.971, 15.448], [0.667, 0.053, 21.061], [5.92, 1.463, 20.575], [5.837, 6.616, 18.478], [2.415, 6.717, 20.577], [9.71, 5.866, 16.634], [4.169, 5.302, 21.056], [4.105, 0.221, 18.774], [4.17, 6.668, 22.531], [9.555, 0.363, 16.813], [9.418, 9.438, 20.769], [4.169, 3.861, 22.583], [9.124, 8.342, 17.15], [5.919, 9.435, 20.768], [4.144, 4.106, 17.055], [6.52, 3.963, 14.692], [0.694, 5.498, 18.78], [0.668, 1.42, 22.536], [4.254, 7.938, 18.688], [0.556, 9.434, 17.151], [2.418, 2.715, 22.161], [6.836, 1.369, 14.746], [7.667, 9.112, 22.586], [0.665, 9.113, 22.586], [0.69, 8.021, 18.637], [2.668, 5.859, 16.644], [2.45, 6.938, 18.413], [2.417, 7.965, 22.162], [4.169, 9.11, 22.585], [0.669, 3.863, 22.588], [6.059, 2.933, 17.045], [7.669, 1.42, 22.535], [2.519, 8.586, 17.051], [4.168, 1.419, 22.53], [2.419, 4.188, 20.772], [9.418, 1.466, 20.578], [5.919, 7.964, 22.158], [9.418, 7.964, 22.158], [6.671, 5.234, 15.449], [5.109, 3.792, 14.056], [4.579, 4.399, 12.834], [5.947, 9.598, 13.803], [7.165, 8.653, 13.478], [7.243, 6.605, 15.111], [2.549, 7.482, 15.128], [1.594, 2.181, 13.787], [6.332, 8.124, 17.203], [3.864, 10.412, 15.267], [5.599, 5.642, 16.623], [6.557, 2.675, 15.545], [0.68, 2.815, 18.715], [1.823, 0.643, 16.731], [4.504, 9.249, 14.326], [7.771, 9.904, 16.331], [5.982, 7.214, 15.888]]}, "structure_after_r2SCAN": {"cell_angstrom": [10.5, 10.5, 28.0], "elements": "Si Si Si Si O Si O O O O O O O O Si O Si O O O O Si Si O Si O Si Si O Si O Si O O Si O O Si Si O Si O O O Si O Si O O O O O O O O Si O O O Si O O O O O O Si O O O Si O O O O Hf Hf Hf O O Hf O Hf O Hf O O Hf O O Hf Hf O O Hf Hf O O Hf Hf O O O O Hf O O Hf O Hf O O Hf O O O O O O O Hf O O O O Hf Hf O O O O O Hf Hf O O O O O O O O Hf Hf Be Be O O Be O In O O O O Be O O Be In Be", "tags": "10110101010010101001100110010000001010010001110011011111001011010101111012222222211112211112212111111122111221212121221211121121221112221212222211111111111111111", "positions_angstrom": [[6.377, 0.596, 13.307], [0.029, 0.477, 6.403], [4.447, 1.205, 11.084], [1.5, 0.995, 10.08], [0.359, 4.674, 5.764], [10.114, 3.415, 10.825], [9.82, 3.483, 7.786], [7.594, 0.464, 12.242], [0.684, 6.24, 7.973], [7.288, 8.399, 11.864], [0.181, 1.954, 5.751], [3.672, 9.9, 8.055], [10.263, 7.27, 10.331], [10.15, 7.222, 5.774], [4.545, 3.88, 9.682], [7.643, 7.976, 5.852], [10.34, 5.993, 9.341], [6.54, 6.491, 7.651], [8.519, 3.264, 5.483], [5.028, 10.407, 10.296], [1.314, 7.689, 12.32], [5.299, 6.483, 8.662], [2.772, 0.63, 7.453], [9.56, 6.743, 12.996], [8.221, 9.64, 11.481], [7.267, 3.893, 7.705], [9.726, 9.904, 8.924], [3.262, 4.938, 11.929], [4.418, 3.445, 8.154], [9.18, 8.419, 6.279], [9.658, 9.838, 5.603], [4.358, 3.107, 6.584], [4.987, 6.878, 5.572], [2.139, 1.494, 8.682], [0.797, 3.699, 13.424], [1.559, 10.446, 6.611], [3.311, 8.707, 13.166], [0.732, 6.16, 6.343], [6.57, 6.749, 6.062], [5.198, 7.984, 9.27], [3.713, 6.039, 6.235], [9.44, 8.628, 7.898], [3.912, 6.239, 7.839], [5.071, 2.532, 10.415], [4.231, 9.253, 9.463], [3.505, 6.522, 11.686], [8.556, 4.02, 8.66], [9.779, 0.637, 7.847], [5.03, 1.264, 12.633], [0.325, 4.258, 14.842], [2.232, 6.563, 5.842], [0.452, 2.065, 10.614], [5.461, 5.243, 9.712], [9.723, 9.234, 12.012], [8.654, 3.265, 10.096], [10.258, 7.707, 11.899], [7.074, 5.351, 5.412], [8.817, 5.601, 8.983], [10.025, 3.61, 12.423], [9.993, 3.36, 6.174], [0.388, 4.706, 10.186], [2.81, 1.013, 11.098], [3.708, 4.437, 5.887], [0.652, 10.111, 9.754], [3.584, 1.677, 6.495], [1.902, 4.741, 12.805], [7.146, 3.866, 6.08], [3.161, 4.242, 10.456], [3.003, 8.762, 10.429], [8.459, 10.006, 9.915], [2.824, 7.966, 11.817], [5.812, 2.971, 5.85], [9.01, 3.131, 16.994], [0.498, 6.671, 22.276], [7.501, 6.671, 22.269], [4.001, 0.052, 20.798], [5.75, 2.717, 21.899], [7.5, 0.054, 20.8], [5.75, 4.187, 20.506], [9.253, 6.716, 20.313], [9.25, 2.716, 21.905], [5.836, 0.12, 16.812], [5.63, 1.51, 18.199], [7.524, 5.885, 18.66], [4.324, 9.284, 16.926], [5.752, 6.715, 20.313], [9.251, 4.187, 20.515], [2.686, 1.615, 15.0], [0.421, 8.133, 15.186], [4.005, 5.377, 18.597], [9.1, 7.162, 14.854], [7.501, 5.302, 20.796], [7.496, 3.864, 22.326], [2.154, 3.079, 16.543], [0.501, 5.304, 20.801], [9.345, 6.811, 18.18], [3.903, 2.732, 18.306], [7.52, 0.755, 18.682], [0.183, 4.156, 16.825], [2.119, 1.658, 18.198], [4.098, 3.063, 14.97], [8.179, 8.885, 14.399], [2.247, 1.468, 20.316], [2.249, 9.44, 20.515], [9.341, 1.578, 18.159], [0.493, 0.216, 18.682], [4.439, 7.935, 15.21], [0.498, 0.054, 20.802], [5.752, 1.464, 20.316], [5.675, 6.582, 18.204], [2.247, 6.718, 20.318], [9.475, 5.837, 16.438], [4.0, 5.303, 20.797], [3.917, 0.207, 18.535], [4.002, 6.669, 22.271], [9.424, 0.369, 16.553], [9.25, 9.439, 20.51], [4.001, 3.862, 22.324], [8.941, 8.359, 16.953], [5.751, 9.436, 20.509], [3.982, 4.096, 16.806], [6.475, 3.896, 14.482], [0.52, 5.494, 18.54], [0.5, 1.422, 22.276], [4.091, 7.898, 18.44], [0.398, 9.422, 16.907], [2.25, 2.716, 21.902], [6.864, 1.308, 14.682], [7.499, 9.113, 22.326], [0.497, 9.114, 22.327], [0.532, 8.008, 18.384], [2.509, 5.839, 16.409], [2.283, 6.932, 18.153], [2.249, 7.966, 21.903], [4.001, 9.111, 22.325], [0.501, 3.864, 22.329], [5.979, 2.938, 16.866], [7.501, 1.421, 22.275], [2.353, 8.574, 16.802], [4.0, 1.42, 22.27], [2.25, 4.189, 20.512], [9.25, 1.467, 20.319], [5.751, 7.965, 21.899], [9.249, 7.965, 21.899], [6.502, 5.248, 15.114], [5.062, 3.675, 13.864], [4.525, 4.386, 12.703], [5.874, 9.57, 13.719], [7.031, 8.53, 13.352], [7.004, 6.648, 14.74], [2.364, 7.465, 14.853], [1.489, 2.221, 13.608], [6.164, 8.078, 16.937], [3.76, 10.417, 15.101], [5.446, 5.622, 16.32], [6.589, 2.678, 15.419], [0.521, 2.8, 18.462], [1.658, 0.625, 16.479], [4.381, 9.263, 14.154], [7.622, 9.958, 16.054], [5.776, 7.187, 15.622]]}, "run_times": ["melt and quench of 2 cells with the learned potential PET-MAD, 64 runs (161 atoms): 4,097 to 6,039 s each on 4 vCPUs (AMD EPYC).", "r²SCAN relaxation, 128 runs (161 atoms): 120 to 942 s each on 16 vCPUs (AMD EPYC, Intel Xeon).", "HSE06 single point, 4 runs (161 atoms): 430 to 622 s each on 16 vCPUs (AMD EPYC)."]}